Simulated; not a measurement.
{"formula": "Ce4TiO4Se4", "space_group": "C2/m", "property": "plasma frequency and Fermi velocity", "method": {"name": "r²SCAN", "program": "The DFT code and BoltzTraP2 26.3.1", "known_error": "In our tests on 28 metals, its plasma frequencies missed the measured ones by 13% in the median and were mostly too high, most of all in the magnets Fe and FeSn, at 1.7 and 2.6 times the measured."}, "notes": ["BoltzTraP2 interpolated the bands from 558 irreducible k-points. The sums over the Fermi surface are at 300 K, without spin–orbit coupling. The plasma frequency is Drude's, unscreened. All electrons are taken to have one mean free path λ, which isn't calculated. Correlations that make electrons heavier are left out.", "These are the figures of the magnetic order that is given, and can change much with that order.", "Where Ce's 4f states lie at the Fermi level, their correlation can make the real velocity and plasma frequency far lower.", "The remaining notes are on the crystal's structure and ground state.", "r²SCAN leaves the 4f electron of trivalent Ce at the Fermi level, which can make an insulator a metal. A partly filled 4f shell has several states in r²SCAN, and a calculation can end in one that is up to 0.1 eV per atom above the lowest.", "r²SCAN can give a metal moments that are too large, or that the real one lacks, and can choose the wrong order."], "caution": "The crystal's structure or ground state is in some doubt; see the notes after the results.", "values": {"plasma_frequency_eV": 0.46, "rms_fermi_velocity_1e5_m_per_s": 0.45, "resistivity_times_mean_free_path_1e-16_ohm_m2": 145, "lowest_plasma_frequency_eV": 0.24, "highest_plasma_frequency_eV": 0.67, "resistivity_times_mean_free_path_along_best_axis_1e-16_ohm_m2": 90.4, "resistivity_times_mean_free_path_along_worst_axis_1e-16_ohm_m2": 317, "spin_polarisation_of_current_percent": 100}, "structure": {"cell": {"a": 16.34, "b": 3.872, "c": 9.854, "beta": 118.34}, "sites": [["Ce", "4i", 0.2225, 0, 0.3197], ["Ce", "4i", 0.4763, 0, 0.6718], ["Ti", "2a", 0, 0, 0], ["O", "4i", 0.0502, 0, 0.2199], ["O", "4i", 0.3173, 0, 0.5906], ["Se", "4i", 0.1167, 0, 0.6286], ["Se", "4i", 0.381, 0, 0.9796]], "relaxed_in": "r²SCAN", "starting_structure": "a calculated one, made by putting other elements into a structure from the Materials Project or the Crystallography Open Database and relaxing it with the learned potential PET-OMat"}, "ground_state": {"method": "r²SCAN", "program": "dft", "energy_above_hull_meV_per_atom": 0, "magnetic_order": "ferromagnetic", "kind_of_order_is_decided_in_this_method": false}, "notes_on_the_results": {"notes": ["The plasma frequency is 0.67 eV along b, 0.35 at 11° from the normal to the ab plane and 0.24 at 11° from a, with a root mean square of 0.46.", "The resistivity times λ is 90.4 × 10⁻¹⁶ Ω m² along b, 156 at 8° from the normal to the ab plane and 317 at 8° from a, with a harmonic mean of 145.", "The mean plasma frequency is 0.46 eV for the majority spin and 0.00 eV for the minority spin, which add in squares. In these sums the two spins have 0.84 and 0.00 states per eV and atom. With one relaxation time, the current's spin polarisation is 100%, in favour of the majority spin.", "The remaining notes are on the crystal's structure and ground state.", "The magnetic order is undecided, since the lowest states are too close to rank with confidence."]}, "run_times": {"this_property": ["r²SCAN single point with band energies, 11 runs (13 atoms, 480 k-points, spin-polarised): from 7.3 min (bands at 85 k-points) to 39 min (bands at 205 k-points) on 16 vCPUs, summing to 4.4 h.", "BoltzTraP2, band interpolation and Boltzmann transport, 3 runs (13 atoms, 7 bands): from 4 s (85 irreducible k-points) to 5 s (558 irreducible k-points) on 4 vCPUs (AMD EPYC), summing to 13 s.", "Together these used 71 vCPU-hours."]}}